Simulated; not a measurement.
{"formula": "MgRhZn6", "space_group": "P6/mmm", "property": "relaxed structure and formation energy", "method": {"name": "r²SCAN", "program": "dft", "known_error": "On alloys and other crystals with few anions or none in our tests, it missed measured formation enthalpies by 0.05 eV per atom and volumes by 1.5% on average. Its competing phases and elements may have used any of our builds. Put on one zero, their energies agreed within 0.13 meV per atom in nine of ten, but about one magnetic run in fifty ended in another state."}, "notes": ["A learned potential took the relaxation's first steps, and DFT finished it. No distortion of lower symmetry was looked for, except any that an order of spins or orbitals brings, so the crystal may be unstable against one.", "The hull is built from a list of measured and predicted phases of these elements, in the same method. Most of those were relaxed by a learned potential and then loosely by DFT, which in a few left the potential's cell as it was.", "In our tests the cohesive energies of 22 transition metals missed by 0.4 eV per atom on average, and a compound carries its elements' errors in proportion.", "The states at the Fermi level are averaged over about 0.1 eV.", "The formation energy is relative to hcp Mg, fcc Rh and hcp Zn.", "Our list of phases has no other structure of this formula, so none was compared."], "structure": {"cell": {"a": 4.993, "c": 5.485}, "sites": [["Mg", "1a", 0, 0, 0], ["Rh", "1b", 0, 0, 0.5], ["Zn", "6i", 0.5, 0, 0.267]], "relaxed_in": "r²SCAN", "before_relaxation": {"source": "a calculated one from the Alexandria database", "space_group": "P6/mmm", "cell": {"a": 5.062, "c": 5.554}, "sites": [["Mg", "1a", 0, 0, 0], ["Rh", "1b", 0, 0, 0.5], ["Zn", "6i", 0.5, 0, 0.2654]]}}, "values": {"formation_energy_eV_per_atom": -0.176, "energy_above_hull_meV_per_atom": 99, "cohesive_energy_eV_per_atom": 2.17, "band_gap_eV": 0.0, "states_at_fermi_level_per_eV_per_atom": 0.36, "unenhanced_sommerfeld_coefficient_mJ_per_K2_per_mol_of_atoms": 0.85, "density_g_per_cm3": 7.28, "volume_Å3_per_atom": 14.8, "magnetic_order": "none", "dimensions_of_bonding": 3, "is_polar": false, "nearest_neighbours_Å": {"Zn–Zn": 2.5, "Mg–Rh": 2.74}, "neighbours": {"Mg": "2 Rh at 2.74 Å and 12 Zn at 2.89 Å", "Rh": "2 Mg at 2.74 Å and 12 Zn at 2.80 Å", "Zn": "6 Zn (4 at 2.50, 1 at 2.56 and 1 at 2.93 Å), 2 Rh at 2.80 Å and 2 Mg at 2.89 Å"}, "lowest_mixture_of_other_formulas": [{"formula": "Rh2Zn11", "space_group": "I-43m", "share_of_atoms": 0.625, "formation_energy_eV_per_atom": -0.275, "structure_is_from": "the Materials Project"}, {"formula": "MgZn2", "space_group": "P6_3/mmc", "share_of_atoms": 0.202, "formation_energy_eV_per_atom": -0.165, "structure_is_from": "the Materials Project"}, {"formula": "Mg2RhZn3", "space_group": "R-3m", "share_of_atoms": 0.173, "formation_energy_eV_per_atom": -0.399, "structure_is_from": "Alexandria"}], "energy_above_that_mixture_meV_per_atom": 99}, "notes_on_the_results": {"notes": ["No lower state came from starting with parallel or opposed spins."]}, "run_times": {"relaxation_and_ground_state": ["The learned potential PET-MAD, first guess at the structure, which DFT may not use (8 atoms): 10 s on 4 vCPUs (AMD EPYC).", "r²SCAN single point, 10 runs: from 6 s (8 atoms, 384 k-points, light settings) to 17 s (16 atoms, 196 k-points, spin-polarised, light settings) on 4 vCPUs (Intel Xeon), summing to 99 s.", "r²SCAN single point, 2 runs (16 atoms, spin-polarised, light settings): 6 s (192 k-points) and 12 s (168 k-points) on 16 vCPUs.", "r²SCAN relaxation (8 atoms, 448 k-points, 6 steps): 12 s on 4 vCPUs (Intel Xeon).", "r²SCAN relaxation (8 atoms, 900 k-points, 5 steps): 5 s on 16 vCPUs (Intel Xeon).", "r²SCAN single point with band energies (8 atoms, 448 k-points, bands at 167 k-points): 13 s on 4 vCPUs (Intel Xeon).", "Together these used 15 vCPU-minutes."]}}